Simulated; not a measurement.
{"formula": "MoN", "space_group": "P6_3/mmc", "property": "surface energy and work function", "of": {"face": "(0 0 0 1)", "terminations": ["half a plane of N, with Mo at 1.36 Å beneath it as cut", "half a plane of N, with Mo at 1.48 Å beneath it as cut"]}, "method": {"name": "r²SCAN on a slab", "program": "dft", "known_error": "In our r²SCAN tests, work functions were 0.2 eV too low on average and up to 0.7 (37 faces of 16 crystals), and five elements' mean surface energies within 21% of measurement; compounds' are untested."}, "notes": ["The surface stress is rough: in our test on one face of a metal, it went from 0.8 to 1.9 N/m with the mesh and the thickness.", "The cut leaves half of one plane on each side, and a face that ends in a whole plane can have very different values.", "The cut breaks 42.8 Mo–N (2.14 to 2.21 Å) and 14.3 Mo–Mo (2.85 Å) bonds per nm², for the two new faces together.", "The slab's two sides differ, so its energy and stress are their means, and any pair of numbers is in the order of the terminations.", "The slab is bare and stoichiometric. A learned potential (PET-OMat) chose its cut and starting positions, from which r²SCAN relaxed it, with its middle held. A reconstruction may have been missed, and no other thickness was tried."], "caution": "The crystal's structure or ground state is in some doubt; see the notes after the results.", "values": {"mean_surface_energy_J_per_m2": 2.38, "work_function_eV": [5.98, 5.57], "mean_tensile_surface_stress_averaged_over_directions_N_per_m": -0.3, "outer_atoms_move_out_from_slab_middle_A": [{"N": -0.23}, {"N": -0.44}]}, "measured": ["Measured on MoN (phase not stated): work function 5.33 eV (capacitor top electrode material)."], "structure": {"cell": {"a": 2.846, "c": 11.391}, "sites": [["Mo", "2a", 0, 0, 0], ["Mo", "2b", 0, 0, 0.25], ["N", "4f", "1/3", "2/3", 0.1301]], "relaxed_in": "r²SCAN", "starting_structure": "a calculated one from the Materials Project", "slab": {"atoms": 16, "thickness_A": 11.4, "surface_cell": {"a": 2.85, "b": 4.93, "gamma": 90.0}}}, "ground_state": {"method": "r²SCAN", "program": "dft", "energy_above_hull_meV_per_atom": 47, "magnetic_order": "none"}, "notes_on_the_results": {"notes": ["The remaining notes are on the crystal's structure and ground state.", "Another structure of this formula, a measured one (COD 1532798) in space group P6_3mc, lies 14 meV per atom below the crystal."]}, "run_times": {"this_property": ["The learned potential PET-OMat, first guess at the structure, which DFT may not use (8 atoms): 9 s on 4 vCPUs (AMD EPYC).", "The learned potential PET-OMat, screening and relaxations of candidate slabs, 3 runs (at most 112 atoms): from 26 s (1 face) to 3.0 min (14 faces) on 16 vCPUs (AMD EPYC), summing to 4.7 min.", "r²SCAN relaxation in a fixed cell, 4 runs (cell with vacuum): from 2.4 min (16 atoms, 104 k-points, 7 steps) to 38 min (80 atoms, 26 k-points, 14 steps) on 16 vCPUs, summing to 66 min.", "r²SCAN single point, 6 runs: from 10 s (16 atoms, 209 k-points, cell with vacuum) to 4.8 min (80 atoms, 57 k-points, cell with vacuum) on 16 vCPUs, summing to 12 min.", "r²SCAN single point, 2 runs (8 atoms, 2,565 k-points): 88 s to 2.5 min each on 4 vCPUs (Intel Xeon).", "Together these used 22 vCPU-hours.", "These runs were for 4 cuts of its faces together."]}}